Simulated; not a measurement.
{"formula": "Sr2CaBiN", "space_group": "P4/mmm", "property": "phonon spectrum", "method": {"name": "harmonic phonons by finite displacements in r²SCAN+rVV10", "program": "The DFT code for the forces and phonopy 4.13 for the interpolation, with our own scripts for the force constants and sums", "known_error": "In our tests of r²SCAN on insulators without moments, the highest optical frequency at Γ, without any longitudinal shift, was typically 1.3% from the measured one (91 crystals) and the entropy at 298 K 1.2% (62), with nine in ten within about 6 and 4%, but one soft polar mode was 30% too low."}, "notes": ["The force constants are from frozen waves at 7 distinct wavevectors, on a superlattice that is at least 14 Å across.", "The LO–TO splitting is from Born charges and ε∞ found by perturbation theory with r²SCAN.", "The optical frequencies at Γ are without the shift of the longitudinal modes.", "The sums over the modes are given whether or not the crystal survives to each temperature, and leave out anharmonicity and thermal expansion.", "An instability between the calculated wavevectors could be missed, as could a weak one to a uniform strain.", "The Debye temperature is that of a Debye spectrum with the same mean frequency, and can lie far from the usual one, which rests on the sound waves.", "The dispersion's lines are in the reciprocal axes of the conventional cell, and run from Γ up to the wave that doubles the primitive cell. A point with * is interpolated, which is least sure for the lowest branches, and can make a real mode imaginary. At ζ = 0 the longitudinal modes have their shift for that direction.", "The vibrations are calculated without spin–orbit coupling, which can shift them with such heavy atoms.", "The remaining notes are on the crystal's structure and ground state.", "The ground state's two gaps alone don't show whether spin–orbit coupling has inverted the bands.", "Without spin–orbit coupling, the gap in r²SCAN+rVV10 of a compound of Pb, Bi or Po can be far wider than the real one, as it is in PbTe and Bi₂Te₃.", "With spin–orbit coupling a gap in r²SCAN+rVV10 is usually too narrow, unless the bands are inverted, so it needn't be nearer the real one than the gap without."], "values": {"has_imaginary_modes": false, "highest_frequency_cm-1": 434, "optical_frequencies_at_gamma_cm-1": [73, 73, 91, 95, 105, 105, 180, 180, 208, 238, 277, 277], "highest_longitudinal_frequency_at_gamma_cm-1": 371, "frequencies_at_zone_boundary_cm-1": {"A": [34, 34, 57, 75, 78, 78, 120, 136, 140, 165, 165, 264, 390, 399, 399], "R": [50, 62, 62, 73, 103, 108, 111, 130, 136, 139, 197, 259, 292, 366, 384], "X": [53, 63, 71, 73, 81, 104, 109, 111, 154, 165, 177, 201, 257, 298, 434], "M": [57, 67, 67, 71, 105, 105, 119, 128, 128, 158, 187, 204, 259, 384, 384], "Z": [61, 61, 76, 76, 82, 102, 130, 136, 136, 154, 154, 236, 290, 290, 416]}, "dispersion_cm-1": {"(ζ, 0, 0)": {"ζ = 0": [0, 0, 0, 73, 90, 91, 95, 105, 107, 180, 181, 208, 238, 277, 371], "ζ = 1/8*": [21, 22, 33, 73, 91, 97, 97, 105, 107, 180, 181, 207, 241, 280, 380], "ζ = 1/4*": [38, 42, 57, 72, 89, 102, 106, 106, 117, 178, 179, 205, 247, 288, 403], "ζ = 3/8*": [49, 56, 69, 71, 84, 105, 108, 108, 139, 173, 177, 202, 254, 295, 425], "ζ = 1/2": [53, 63, 71, 73, 81, 104, 109, 111, 154, 165, 177, 201, 257, 298, 434]}, "(ζ, ζ, 0)": {"ζ = 0": [0, 0, 0, 73, 90, 91, 95, 105, 107, 180, 181, 208, 238, 277, 371], "ζ = 1/8*": [31, 31, 43, 76, 92, 97, 97, 102, 112, 175, 184, 206, 243, 300, 377], "ζ = 1/4*": [49, 55, 63, 84, 96, 96, 101, 114, 132, 161, 191, 200, 252, 343, 386], "ζ = 3/8*": [56, 67, 68, 74, 101, 104, 106, 125, 143, 153, 192, 199, 258, 374, 386], "ζ = 1/2": [57, 67, 67, 71, 105, 105, 119, 128, 128, 158, 187, 204, 259, 384, 384]}, "(0, 0, ζ)": {"ζ = 0": [0, 0, 0, 73, 73, 95, 102, 105, 105, 180, 180, 209, 277, 277, 348], "ζ = 1/8*": [22, 22, 35, 75, 75, 96, 106, 106, 108, 178, 178, 213, 280, 280, 360], "ζ = 1/4*": [40, 40, 62, 78, 78, 98, 113, 113, 118, 171, 171, 222, 285, 285, 386], "ζ = 3/8*": [55, 55, 78, 78, 78, 101, 126, 127, 127, 161, 161, 232, 289, 289, 408], "ζ = 1/2": [61, 61, 76, 76, 82, 102, 130, 136, 136, 154, 154, 236, 290, 290, 416]}}, "density_of_states": {"bin_width_cm-1": 25, "percent_of_modes": [0, 4, 18, 18, 11, 10, 10, 4, 3, 3, 2, 3, 3, 3, 3, 5, 1, 0]}, "mean_frequency_cm-1": 160, "mean_frequency_by_element_cm-1": {"Sr": 118, "Ca": 160, "Bi": 67, "N": 338}, "debye_temperature_of_the_mean_frequency_K": 307, "widest_gap_cm-1": 0, "zero_point_energy_meV_per_atom": 29.8, "vibrational_free_energy_meV_per_atom": {"50 K": 29, "100 K": 23, "200 K": 1, "298 K": -33, "600 K": -179, "1000 K": -432}, "vibrational_entropy_J_per_K_mol_atoms": {"50 K": 5.6, "100 K": 14.8, "200 K": 28.3, "298 K": 37.3, "600 K": 54.2, "1000 K": 66.8}, "isochoric_heat_capacity_J_per_K_mol_atoms": {"50 K": 9.7, "100 K": 16.7, "200 K": 21.8, "298 K": 23.3, "600 K": 24.5, "1000 K": 24.8}, "isochoric_specific_heat_at_298_K_J_per_g_K": 0.266, "mean_on_site_force_constant_N_per_m": {"Sr": 83, "Ca": 69, "Bi": 60, "N": 97}, "rms_displacement_along_one_axis_at_298_K_Å": {"Sr": 0.1, "Ca": 0.116, "Bi": 0.097, "N": 0.086}, "rms_displacement_along_one_axis_at_0_K_Å": {"Sr": 0.044, "Ca": 0.056, "Bi": 0.036, "N": 0.062}, "rms_displacement_by_axis_at_298_K_Å": {"Sr": {"c": 0.11, "perpendicular to c": 0.094}, "Ca": {"c": 0.083, "perpendicular to c": 0.129}, "Bi": {"c": 0.088, "perpendicular to c": 0.101}, "N": {"c": 0.089, "perpendicular to c": 0.085}}}, "structure": {"cell": {"a": 5.196, "c": 4.903}, "sites": [["Sr", "2e", 0, 0.5, 0.5], ["Ca", "1a", 0, 0, 0], ["Bi", "1c", 0.5, 0.5, 0], ["N", "1b", 0, 0, 0.5]], "relaxed_in": "r²SCAN+rVV10", "starting_structure": "a calculated one from the Alexandria database"}, "ground_state": {"method": "r²SCAN+rVV10", "program": "dft", "energy_above_hull_meV_per_atom": 16, "magnetic_order": "none"}, "notes_on_the_results": {"notes": ["The zone's boundary is listed only where a wave doubles the cell. The softest mode there has 42% of its kinetic energy on Sr, 31% on Bi and 27% on Ca. Ca moves furthest.", "The spectrum has no gap wider than 6 cm⁻¹."]}, "run_times": {"this_property": ["r²SCAN+rVV10 single point (5 atoms, 432 k-points): 13 s on 4 vCPUs (AMD EPYC).", "r²SCAN+rVV10 single point, 25 runs: from 10 s (5 atoms, 432 k-points) to 53 s (20 atoms, 108 k-points) on 16 vCPUs, summing to 9.5 min.", "r²SCAN DFPT permittivity and Born charges with their ground state (5 atoms, 288 k-points, 2,048-point k-mesh for the density and further k-points of its own for the field's response): 29 s on 16 vCPUs (AMD EPYC).", "phonopy, phonon spectrum and thermal properties from given force constants (5 atoms): 2 s on 4 vCPUs (AMD EPYC).", "phonopy, phonon density of states from given force constants (5 atoms): 2 s on 4 vCPUs (AMD EPYC).", "phonopy, phonon dispersion from given force constants (5 atoms): 2 s on 4 vCPUs (AMD EPYC).", "Together these used 2.7 vCPU-hours."]}}